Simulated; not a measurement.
{"formula": "LiBeGaCl4", "space_group": "P2_1/m", "property": "orbital make-up of the electronic states", "method": {"name": "r²SCAN+rVV10, with Löwdin's projections of the states", "program": "our DFT code", "known_error": "In our tests on 61 crystals, our DFT code and VASP agreed within 0.05 eV on a centre and 1 point on a share nine times in ten, but another choice of orbitals often changes a share by 10 to 60% of itself, and typically moves a centre by 0.1 eV, or by 0.3 for an early metal's d and 0.7 for a metal's p."}, "notes": ["Our DFT code projects the states on free atoms' orbitals, made orthogonal by Löwdin's method, and our own script averages over energy, so counts and shares are approximate.", "A shell's centre is the mean energy of the middle 80% of its filled states, over all its element's atoms, and its marks are the means around their 10% and 90% points. Its count includes its share of the bonds, so a formally empty shell has one too.", "Energies are from the valence-band top, and states are counted down to −17 eV. A shell may have gaps between its marks, so its centre is a mean and needn't be a level. Weight in a distant band can pull a mark far out, and the centre too.", "The shares of the highest filled and the lowest empty state are means over any states that are degenerate with them. Those within 0.3 eV can differ, since a flatter band nearby can outweigh that state.", "The rest of the states lies in shells that aren't named, such as most elements' outer s, or in no orbital, as between the atoms. Most metals' empty p shells aren't projected on, so their neighbours' counts and shares take in part of that weight.", "The remaining notes are on the crystal's structure and ground state.", "The gap of a halide in r²SCAN+rVV10 is typically 25 to 35% too narrow, by our tests."], "caution": "The crystal's structure or ground state is in some doubt; see the notes after the results.", "values": {"filled_shells": {"Ga 4s": {"electrons_per_atom": 1.9, "centre_eV": -2.37, "lower_mark_eV": -5.1, "upper_mark_eV": -0.4}, "Ga 4p": {"electrons_per_atom": 0.7, "centre_eV": null, "lower_mark_eV": null, "upper_mark_eV": -1.4}, "Cl 3p": {"electrons_per_atom": 5.4, "centre_eV": -2.4, "lower_mark_eV": -4.3, "upper_mark_eV": -1.1}}, "shares_within_0.3_eV_of_the_valence_band_top_percent": {"Cl 3p": 56, "Ga 4s": 40, "Ga 4p": 2, "the rest": 3}, "shares_within_0.3_eV_of_the_conduction_band_bottom_percent": {"Ga 4p": 77, "Cl 3p": 7, "the rest": 16}, "shares_of_the_highest_filled_state_percent": {"Cl 3p": 59, "Ga 4s": 38, "Ga 4p": 1, "the rest": 2}, "shares_of_the_lowest_empty_state_percent": {"Ga 4p": 76, "Cl 3p": 4, "the rest": 20}}, "structure": {"cell": {"a": 5.954, "b": 6.597, "c": 8.384, "beta": 114.61}, "sites": [["Li", "2e", 0.1654, 0.25, 0.417], ["Be", "2e", 0.6037, 0.25, 0.317], ["Ga", "2e", 0.6375, 0.25, 0.9037], ["Cl", "2e", 0.248, 0.25, 0.1442], ["Cl", "2e", 0.6181, 0.25, 0.5631], ["Cl", "4f", 0.213, 0.5067, 0.7171]], "relaxed_in": "r²SCAN+rVV10", "starting_structure": "a calculated one from the Alexandria database"}, "ground_state": {"method": "r²SCAN+rVV10", "program": "our DFT code", "energy_above_hull_meV_per_atom": 94, "magnetic_order": "none"}, "notes_on_the_results": {"notes": ["Part of Ga 4p lies far down, among the s bands, which pull its lower mark down to −14.8 eV, and can pull its centre too, which comes out at −4.68 eV, so neither is given as a value.", "The remaining notes are on the crystal's structure and ground state.", "The crystal's relaxation moved far from the starting structure."]}, "run_times": {"this_property": ["Our DFT code, r²SCAN+rVV10 single point with density of states (14 atoms, 80 k-points, 720-point k-mesh for the density of states): 29 s on 16 vCPUs (Intel Xeon)."]}}